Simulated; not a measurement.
{"formula": "Ba3In2Sn2", "space_group": "C2/m", "property": "optical response and colour of a metal", "method": {"name": "r²SCAN", "program": "dft", "known_error": "In our tests on 21 metals, its reflectance near 633 nm missed the measured one by 4 percentage points in the median, but by 19 to 28 in copper, TiN and AuAl₂, and in an earlier test by 38 in VN."}, "notes": ["The spectrum is that of independent particles, without local fields or spin–orbit coupling. The free electrons' damping isn't calculated, but taken as 0.1 eV. The transitions between bands are smeared by 0.1 eV, and their lifetimes, which would smooth peaks and dips, are left out.", "A reflectance is a flat surface's at normal incidence, and the colour is that of its mirror reflection in daylight. They and ε are means over polarisations. The film is free-standing and has that mean ε, and the sunlight is AM1.5G. The sphere is far smaller than the wavelength, and a value for a range is a mean over photon energy.", "The lowest plasmon is taken as the first energy at which ε₁ rises through zero with an ε₂ under 2, or under 5 if that zero is sharp. The strongest peak of energy loss can lie far higher. Over 8 eV ε₁ often grazes zero, so the plasmon can be many eV wide, and another zero could have counted. Its energy hasn't been tested against measurement."], "caution": "The crystal's structure or ground state is in some doubt; see the notes after the results.", "structure": {"cell": {"a": 12.906, "b": 5.113, "c": 8.939, "beta": 113.98}, "sites": [["Ba", "2a", 0, 0, 0], ["Ba", "4i", 0.1762, 0, 0.6257], ["In", "4i", 0.3065, 0, 0.0646], ["Sn", "4i", 0.4773, 0, 0.6577]], "relaxed_in": "r²SCAN", "starting_structure": "a calculated one from the Alexandria database"}, "values": {"unscreened_plasma_energy_of_free_electrons_eV": 2.14, "least_unscreened_plasma_energy_over_polarisations_eV": 1.36, "polarisation_of_plasmon_and_onset": "in the direction in which the crystal conducts best", "lowest_plasmon_eV": 9.71, "interband_onset_eV": null, "reflectance_percent": {"450 nm": 42, "550 nm": 45, "633 nm": 40, "650 nm": 40}, "permittivity_at_633_nm": {"ε1": 7.8, "ε2": 13}, "interband_ε2": {"0.5 eV": 14, "0.75 eV": 16, "1 eV": 15, "1.25 eV": 13, "1.5 eV": 12, "2 eV": 13, "3 eV": 12, "5 eV": 5.5}, "colour_CIELAB": {"L*": 72, "a*": -3, "b*": 1, "C*": 3}, "sunlight_absorbed_by_an_opaque_piece_percent": 57, "daylight_through_a_10_nm_film_percent": 30, "width_of_hyperbolic_range_eV": 0.0, "absorption_of_a_small_sphere_in_water_um2_per_um3": {"400 to 700 nm": 16, "700 to 1350 nm": 6.1}, "mean_interband_ε2_from_800_to_2500_nm": 14}, "ground_state": {"method": "r²SCAN", "program": "dft", "energy_above_hull_meV_per_atom": 69, "magnetic_order": "none"}, "notes_on_the_results": {"notes": ["The free electrons' plasma energy is 2.14 eV (2.7 along b, 2.2 nearly perpendicular to the ab plane and 1.4 at 3° from a). The plasmon is given for light polarised in the direction in which the crystal conducts best. That polarisation's ε₁ first rises through zero at 0.80 eV, but with an ε₂ of 12 that is too damped to count as a plasmon. The lowest zero that is sharp, or has little loss, is the plasmon at 9.71 eV.", "Up to 8 eV, the mean ε₂ of the transitions between bands has a local peak of 16 at 2.2 eV. For light polarised in the direction in which the crystal conducts best, the ε₂ of the transitions between bands is already over 1 at 0.3 eV, the lowest energy that is looked at, so no onset is given. A clear window, in which it stays under 1 just above the plasmon, is looked for only where the plasmon lies under 5 eV.", "At 633 nm, depending on the polarisation, the reflectance runs from 37 to 43%, a contrast of 6 points.", "The absorption of a small sphere of it in water has no strong, clear peak between 0.5 and 5 eV, but rises to 93 μm² per μm³ by 5 eV. The sphere's plasmon needs ε₁ near −3.5 and a small ε₂.", "From 2.92 eV to 4.13 eV, ε₁ is negative for one polarisation and positive for another, and that is the widest of several such stretches. But to count as hyperbolic it has to be larger in size than ε₂ in both, and no such range is 0.05 eV wide. Within that stretch it comes nearest at 3.44 eV, where ε is −4.7 + 9.9i at 53° from c and 3.0 + 8.4i at 29° from a.", "The remaining notes are on the crystal's structure and ground state.", "Another structure of this formula, one built by analogy with a form of Ba₃Al₂Sn₂, in space group Immm, lies 51 meV per atom below the crystal."]}, "run_times": {"this_property": ["r²SCAN single point with independent-particle optics (7 atoms, 240 k-points, 129 bands, k·p interpolation between the k-points): 2.4 min on 4 vCPUs (Intel Xeon)."]}}